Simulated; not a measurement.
{"material": "amorphous Sc₀.₆Zr₀.₄O₁.₂₄N₀.₃₁ on GaN", "family": "amorphous insulators on GaN and silicon carbide", "design": {"channel": "GaN", "host": "Sc", "guest": "Zr", "share": 0.4, "nitrogen": 0.2}, "what": "one periodic stack of amorphous Sc₀.₆Zr₀.₄O₁.₂₄N₀.₃₁ and GaN(0001), with two interfaces", "formula": "Ga120Sc27Zr18H18N135O63", "method": "Quenched from the melt with the learned potential PET-MAD, and partly relaxed in r²SCAN with the channel's inner planes held. The barriers use this stack's line-up, HSE06 edges for the channel, and dielectric-dependent PBE0 edges for the vibrating glass. The channel is two mirrored halves, whose backs are capped with hydrogen and face each other across a gap.", "check_against_measurements": {"summary": "Barriers for holes were compared with 18 photoemission values from three groups, mostly of simple oxides on GaN. A change of insulator within one group's values was 0.63 eV off, against 1.03 eV for predicting no change, but among the metal oxides alone it was hardly better than predicting no change. Barriers for electrons failed the same check (1.6 eV off, no better than no change), and oxynitrides, the interface's own dipole and the other properties are unchecked.", "properties": {"barrier for holes": {"bar": "missed, with an error in a change of 0.63 eV, where 0.5 was allowed and predicting no change gives 1.03", "least_change_taken_as_resolved": "0.65 eV"}}, "failed": {"barrier for electrons": "an error in a change of 1.63 eV, against a bar of 0.50 and 1.60 for predicting no change"}}, "known_limit": "Against 12 measured cases on GaN and SiC, ten of this method's conduction edges were within about 0.8 eV, as often high as low. MgO's was about 3 eV too low, and that of an oxide of Al and Ti 1.5 eV too high. So a change in the barrier for electrons between insulators was no better than predicting none.", "caveats": ["By our own rule, a cell is partly crystallised if its cations' strongest Bragg peak is over half a perfect crystal's. Glassy ones have 0.15 to 0.4 of it, and some lie between.", "The hybrid's gaps of these glasses can miss those of real films by about 2 eV either way. Silica's is 9.9 eV against a measured 8.9 (Afanas'ev and Stesmans, 2000), and MgO's barriers on GaN are 2.3 eV for holes and 0.1 for electrons, against a measured 1.2 and 2.8 (Supardan and colleagues, 2019)."], "quench_ps": 13.8, "partly_crystallised": false, "strongest_bragg_peak_of_the_cations": 0.4, "barriers_ev": {"electrons": 0.725, "holes": 0.447}, "r2scan_gap_at_one_k_point_ev": 2.171, "largest_force_left_ev_angstrom": 0.272, "structure_from_learned_potential": {"lattice_angstrom": [[9.567, 5.524, 0.0], [-9.567, 5.524, 0.0], [0.0, 0.0, 47.006]], "sites_fractional": [["Ga", 0.0018, 0.5058, 0.5958], ["Ga", 0.1681, 0.8396, 0.5978], ["Ga", 0.001, 0.0049, 0.5976], ["Ga", 0.1682, 0.3387, 0.5976], ["Ga", 0.3324, 0.6712, 0.5983], ["Ga", 0.3333, 0.1722, 0.5962], ["Ga", 0.5002, 0.5046, 0.5965], ["Ga", 0.6669, 0.8351, 0.5977], ["Ga", 0.5004, 0.0016, 0.5959], ["Ga", 0.6681, 0.3391, 0.5952], ["Ga", 0.8334, 0.6707, 0.5948], ["Ga", 0.8338, 0.1689, 0.5963], ["N", 0.1674, 0.6722, 0.5832], ["N", 0.335, 0.0053, 0.5834], ["N", 0.1678, 0.1727, 0.5833], ["N", 0.333, 0.5049, 0.5839], ["N", 0.4993, 0.8347, 0.5835], ["N", 0.5004, 0.3375, 0.5828], ["N", 0.6659, 0.6698, 0.5829], ["N", 0.8339, 0.0027, 0.5834], ["N", 0.6672, 0.1698, 0.5832], ["N", 0.8351, 0.5035, 0.5822], ["N", 0.0012, 0.839, 0.5832], ["N", 0.0011, 0.3368, 0.5837], ["Ga", 0.1672, 0.6678, 0.5418], ["Ga", 0.3333, 0.0004, 0.5417], ["Ga", 0.1666, 0.1674, 0.5418], ["Ga", 0.3331, 0.5008, 0.5421], ["Ga", 0.4998, 0.8329, 0.5419], ["Ga", 0.4998, 0.3338, 0.5414], ["Ga", 0.6663, 0.6672, 0.5415], ["Ga", 0.8335, 0.9999, 0.5419], ["Ga", 0.6667, 0.1667, 0.5415], ["Ga", 0.8338, 0.5005, 0.541], ["Ga", 0.0008, 0.8346, 0.5418], ["Ga", 0.0005, 0.3337, 0.5418], ["N", 0.0, 0.5, 0.528], ["N", 0.1667, 0.8333, 0.528], ["N", 0.0, 0.0, 0.528], ["N", 0.1667, 0.3333, 0.528], ["N", 0.3333, 0.6667, 0.528], ["N", 0.3333, 0.1667, 0.528], ["N", 0.5, 0.5, 0.528], ["N", 0.6667, 0.8333, 0.528], ["N", 0.5, 0.0, 0.528], ["N", 0.6667, 0.3333, 0.528], ["N", 0.8333, 0.6667, 0.528], ["N", 0.8333, 0.1667, 0.528], ["Ga", 0.0, 0.5, 0.4864], ["Ga", 0.1667, 0.8333, 0.4864], ["Ga", 0.0, 0.0, 0.4864], ["Ga", 0.1667, 0.3333, 0.4864], ["Ga", 0.3333, 0.6667, 0.4864], ["Ga", 0.3333, 0.1667, 0.4864], ["Ga", 0.5, 0.5, 0.4864], ["Ga", 0.6667, 0.8333, 0.4864], ["Ga", 0.5, 0.0, 0.4864], ["Ga", 0.6667, 0.3333, 0.4864], ["Ga", 0.8333, 0.6667, 0.4864], ["Ga", 0.8333, 0.1667, 0.4864], ["N", 0.1667, 0.6667, 0.4728], ["N", 0.3333, 1.0, 0.4728], ["N", 0.1667, 0.1667, 0.4728], ["N", 0.3333, 0.5, 0.4728], ["N", 0.5, 0.8333, 0.4728], ["N", 0.5, 0.3333, 0.4728], ["N", 0.6667, 0.6667, 0.4728], ["N", 0.8333, 1.0, 0.4728], ["N", 0.6667, 0.1667, 0.4728], ["N", 0.8333, 0.5, 0.4728], ["N", 0.0, 0.8333, 0.4728], ["N", 1.0, 0.3333, 0.4728], ["Ga", 0.1667, 0.6667, 0.4311], ["Ga", 0.3333, 1.0, 0.4311], ["Ga", 0.1667, 0.1667, 0.4311], ["Ga", 0.3333, 0.5, 0.4311], ["Ga", 0.5, 0.8333, 0.4311], ["Ga", 0.5, 0.3333, 0.4311], ["Ga", 0.6667, 0.6667, 0.4311], ["Ga", 0.8333, 1.0, 0.4311], ["Ga", 0.6667, 0.1667, 0.4311], ["Ga", 0.8333, 0.5, 0.4311], ["Ga", 0.0, 0.8333, 0.4311], ["Ga", 1.0, 0.3333, 0.4311], ["N", 0.0, 0.5, 0.4175], ["N", 0.1667, 0.8333, 0.4175], ["N", 0.0, 0.0, 0.4175], ["N", 0.1667, 0.3333, 0.4175], ["N", 0.3333, 0.6667, 0.4175], ["N", 0.3333, 0.1667, 0.4175], ["N", 0.5, 0.5, 0.4175], ["N", 0.6667, 0.8333, 0.4175], ["N", 0.5, 0.0, 0.4175], ["N", 0.6667, 0.3333, 0.4175], ["N", 0.8333, 0.6667, 0.4175], ["N", 0.8333, 0.1667, 0.4175], ["Ga", 0.0, 0.5, 0.3759], ["Ga", 0.1667, 0.8333, 0.3759], ["Ga", 0.0, 0.0, 0.3759], ["Ga", 0.1667, 0.3333, 0.3759], ["Ga", 0.3333, 0.6667, 0.3759], ["Ga", 0.3333, 0.1667, 0.3759], ["Ga", 0.5, 0.5, 0.3759], ["Ga", 0.6667, 0.8333, 0.3759], ["Ga", 0.5, 0.0, 0.3759], ["Ga", 0.6667, 0.3333, 0.3759], ["Ga", 0.8333, 0.6667, 0.3759], ["Ga", 0.8333, 0.1667, 0.3759], ["N", 0.1667, 0.6667, 0.3623], ["N", 0.3333, 1.0, 0.3623], ["N", 0.1667, 0.1667, 0.3623], ["N", 0.3333, 0.5, 0.3623], ["N", 0.5, 0.8333, 0.3623], ["N", 0.5, 0.3333, 0.3623], ["N", 0.6667, 0.6667, 0.3623], ["N", 0.8333, 1.0, 0.3623], ["N", 0.6667, 0.1667, 0.3623], ["N", 0.8333, 0.5, 0.3623], ["N", 0.0, 0.8333, 0.3623], ["N", 1.0, 0.3333, 0.3623], ["H", 0.3333, 1.0, 0.3406], ["H", 0.1667, 0.1667, 0.3406], ["H", 0.3333, 0.5, 0.3406], ["H", 0.5, 0.8333, 0.3406], ["H", 0.6667, 0.6667, 0.3406], ["H", 0.6667, 0.1667, 0.3406], ["H", 0.8333, 0.5, 0.3406], ["H", 0.0, 0.8333, 0.3406], ["H", 1.0, 0.3333, 0.3406], ["Ga", 1.0, 0.4938, 1.0], ["Ga", 0.1716, 0.8316, 0.0023], ["Ga", 0.0031, 0.9994, 0.0013], ["Ga", 0.1689, 0.332, 0.9998], ["Ga", 0.3361, 0.6638, 0.9998], ["Ga", 0.3421, 0.1717, 0.0018], ["Ga", 0.5059, 0.4982, 0.9985], ["Ga", 0.6689, 0.8293, 0.9993], ["Ga", 0.5043, 0.9979, 0.9992], ["Ga", 0.6702, 0.3332, 0.9987], ["Ga", 0.8375, 0.6642, 0.9989], ["Ga", 0.8369, 0.1656, 0.9994], ["N", 0.1695, 0.6636, 0.0136], ["N", 0.3388, 0.0007, 0.0134], ["N", 0.1706, 0.1665, 0.0136], ["N", 0.3373, 0.4977, 0.0131], ["N", 0.5032, 0.8311, 0.0131], ["N", 0.5066, 0.3353, 0.0141], ["N", 0.6706, 0.6654, 0.0132], ["N", 0.8347, 0.9978, 0.0129], ["N", 0.6704, 0.1656, 0.0128], ["N", 0.8347, 0.4972, 0.0137], ["N", 0.0039, 0.833, 0.0138], ["N", 0.0019, 0.3289, 0.0139], ["Ga", 0.167, 0.6656, 0.0553], ["Ga", 0.3346, 0.0003, 0.0554], ["Ga", 0.1672, 0.1671, 0.0554], ["Ga", 0.3342, 0.4997, 0.0548], ["Ga", 0.5006, 0.8331, 0.0549], ["Ga", 0.5017, 0.3346, 0.0554], ["Ga", 0.6672, 0.6664, 0.0548], ["Ga", 0.8329, 0.9997, 0.0551], ["Ga", 0.6673, 0.167, 0.0547], ["Ga", 0.8331, 0.4995, 0.055], ["Ga", 0.9997, 0.8327, 0.0555], ["Ga", 0.0002, 0.3327, 0.0553], ["N", 0.0, 0.5, 0.0689], ["N", 0.1667, 0.8333, 0.0689], ["N", 0.0, 0.0, 0.0689], ["N", 0.1667, 0.3333, 0.0689], ["N", 0.3333, 0.6667, 0.0689], ["N", 0.3333, 0.1667, 0.0689], ["N", 0.5, 0.5, 0.0689], ["N", 0.6667, 0.8333, 0.0689], ["N", 0.5, 0.0, 0.0689], ["N", 0.6667, 0.3333, 0.0689], ["N", 0.8333, 0.6667, 0.0689], ["N", 0.8333, 0.1667, 0.0689], ["Ga", 0.0, 0.5, 0.1105], ["Ga", 0.1667, 0.8333, 0.1105], ["Ga", 0.0, 0.0, 0.1105], ["Ga", 0.1667, 0.3333, 0.1105], ["Ga", 0.3333, 0.6667, 0.1105], ["Ga", 0.3333, 0.1667, 0.1105], ["Ga", 0.5, 0.5, 0.1105], ["Ga", 0.6667, 0.8333, 0.1105], ["Ga", 0.5, 0.0, 0.1105], ["Ga", 0.6667, 0.3333, 0.1105], ["Ga", 0.8333, 0.6667, 0.1105], ["Ga", 0.8333, 0.1667, 0.1105], ["N", 0.1667, 0.6667, 0.1241], ["N", 0.3333, 1.0, 0.1241], ["N", 0.1667, 0.1667, 0.1241], ["N", 0.3333, 0.5, 0.1241], ["N", 0.5, 0.8333, 0.1241], ["N", 0.5, 0.3333, 0.1241], ["N", 0.6667, 0.6667, 0.1241], ["N", 0.8333, 1.0, 0.1241], ["N", 0.6667, 0.1667, 0.1241], ["N", 0.8333, 0.5, 0.1241], ["N", 0.0, 0.8333, 0.1241], ["N", 1.0, 0.3333, 0.1241], ["Ga", 0.1667, 0.6667, 0.1658], ["Ga", 0.3333, 1.0, 0.1658], ["Ga", 0.1667, 0.1667, 0.1658], ["Ga", 0.3333, 0.5, 0.1658], ["Ga", 0.5, 0.8333, 0.1658], ["Ga", 0.5, 0.3333, 0.1658], ["Ga", 0.6667, 0.6667, 0.1658], ["Ga", 0.8333, 1.0, 0.1658], ["Ga", 0.6667, 0.1667, 0.1658], ["Ga", 0.8333, 0.5, 0.1658], ["Ga", 0.0, 0.8333, 0.1658], ["Ga", 1.0, 0.3333, 0.1658], ["N", 0.0, 0.5, 0.1794], ["N", 0.1667, 0.8333, 0.1794], ["N", 0.0, 0.0, 0.1794], ["N", 0.1667, 0.3333, 0.1794], ["N", 0.3333, 0.6667, 0.1794], ["N", 0.3333, 0.1667, 0.1794], ["N", 0.5, 0.5, 0.1794], ["N", 0.6667, 0.8333, 0.1794], ["N", 0.5, 0.0, 0.1794], ["N", 0.6667, 0.3333, 0.1794], ["N", 0.8333, 0.6667, 0.1794], ["N", 0.8333, 0.1667, 0.1794], ["Ga", 0.0, 0.5, 0.221], ["Ga", 0.1667, 0.8333, 0.221], ["Ga", 0.0, 0.0, 0.221], ["Ga", 0.1667, 0.3333, 0.221], ["Ga", 0.3333, 0.6667, 0.221], ["Ga", 0.3333, 0.1667, 0.221], ["Ga", 0.5, 0.5, 0.221], ["Ga", 0.6667, 0.8333, 0.221], ["Ga", 0.5, 0.0, 0.221], ["Ga", 0.6667, 0.3333, 0.221], ["Ga", 0.8333, 0.6667, 0.221], ["Ga", 0.8333, 0.1667, 0.221], ["N", 0.1667, 0.6667, 0.2346], ["N", 0.3333, 1.0, 0.2346], ["N", 0.1667, 0.1667, 0.2346], ["N", 0.3333, 0.5, 0.2346], ["N", 0.5, 0.8333, 0.2346], ["N", 0.5, 0.3333, 0.2346], ["N", 0.6667, 0.6667, 0.2346], ["N", 0.8333, 1.0, 0.2346], ["N", 0.6667, 0.1667, 0.2346], ["N", 0.8333, 0.5, 0.2346], ["N", 0.0, 0.8333, 0.2346], ["N", 1.0, 0.3333, 0.2346], ["H", 0.3333, 1.0, 0.2563], ["H", 0.1667, 0.1667, 0.2563], ["H", 0.3333, 0.5, 0.2563], ["H", 0.5, 0.8333, 0.2563], ["H", 0.6667, 0.6667, 0.2563], ["H", 0.6667, 0.1667, 0.2563], ["H", 0.8333, 0.5, 0.2563], ["H", 0.0, 0.8333, 0.2563], ["H", 1.0, 0.3333, 0.2563], ["N", 0.1688, 0.8496, 0.6379], ["Zr", 0.8259, 0.1784, 0.7158], ["N", 0.3674, 0.8153, 0.8961], ["O", 0.0409, 0.9861, 0.8562], ["O", 0.6766, 0.6696, 0.6965], ["O", 0.3482, 0.5258, 0.6864], ["N", 0.5078, 0.6586, 0.9104], ["O", 0.9981, 0.5077, 0.6361], ["O", 0.299, 0.8722, 0.748], ["O", 0.1747, 0.8349, 0.9611], ["O", 0.9642, 0.7046, 0.7394], ["O", 0.0849, 0.9915, 0.7394], ["O", 0.0666, 0.2494, 0.7978], ["Sc", 0.3814, 0.0083, 0.8865], ["Zr", 0.1224, 0.8713, 0.7678], ["Zr", 0.8482, 0.8123, 0.867], ["O", 0.768, 0.9401, 0.8627], ["Zr", 0.8678, 0.2117, 0.8096], ["Sc", 0.8461, 0.9869, 0.9375], ["O", 0.1771, 0.1903, 0.6819], ["O", 0.0177, 0.6163, 0.9004], ["Zr", 0.3437, 0.4912, 0.9379], ["O", 0.8726, 0.6047, 0.8494], ["O", 0.505, 0.0057, 0.6365], ["Sc", 0.0083, 0.1748, 0.6613], ["Sc", 0.8232, 0.4807, 0.8856], ["Sc", 0.3094, 0.1716, 0.745], ["O", 0.3468, 0.1766, 0.9615], ["O", 0.8281, 0.6543, 0.6341], ["N", 0.512, 0.4899, 0.9578], ["O", 0.8347, 0.0478, 0.6869], ["Sc", 0.9826, 0.5708, 0.8194], ["Sc", 0.6388, 0.903, 0.7657], ["Zr", 0.5046, 0.69, 0.7047], ["O", 0.4608, 0.8537, 0.7961], ["Sc", 0.3228, 0.8351, 0.6629], ["O", 0.296, 0.3388, 0.7489], ["N", 0.6585, 0.0731, 0.7441], ["Zr", 0.8777, 0.805, 0.7178], ["O", 0.5, 0.4988, 0.6359], ["Sc", 0.6613, 0.1581, 0.9377], ["O", 0.5055, 0.8578, 0.6887], ["Sc", 0.8326, 0.342, 0.6575], ["O", 0.5161, 0.9879, 0.9598], ["Sc", 0.1612, 0.1642, 0.8855], ["O", 0.6442, 0.681, 0.8575], ["O", 0.3313, 0.0289, 0.8419], ["Zr", 0.8096, 0.123, 0.8817], ["Sc", 0.1784, 0.07, 0.824], ["O", 0.9219, 0.2471, 0.849], ["Zr", 0.2977, 0.7106, 0.7703], ["O", 0.7929, 0.0182, 0.7941], ["Sc", 0.1673, 0.0168, 0.6629], ["Zr", 0.2148, 0.6225, 0.8838], ["O", 0.0193, 0.9258, 0.7965], ["Sc", 0.9492, 0.0258, 0.7681], ["O", 0.5179, 0.3564, 0.6807], ["O", 0.0128, 0.0097, 0.9606], ["O", 0.6791, 0.8281, 0.9586], ["O", 0.3114, 0.6748, 0.6374], ["Sc", 0.1707, 0.5188, 0.6629], ["O", 0.6673, 0.8452, 0.6362], ["O", 0.3391, 0.1844, 0.6365], ["O", 0.8243, 0.2952, 0.9043], ["Zr", 0.0138, 0.6532, 0.9428], ["Sc", 0.6707, 0.9879, 0.6586], ["O", 0.84, 0.8295, 0.9089], ["Sc", 0.3394, 0.3551, 0.6626], ["O", 0.0245, 0.0377, 0.6362], ["O", 0.8285, 0.5147, 0.6847], ["O", 0.6467, 0.305, 0.9595], ["O", 0.1726, 0.4702, 0.9108], ["O", 0.2796, 0.073, 0.7833], ["Sc", 0.005, 0.3381, 0.9364], ["N", 0.7886, 0.8813, 0.7438], ["O", 0.5234, 0.1644, 0.9095], ["Zr", 0.2147, 0.4374, 0.833], ["O", 0.8222, 0.3669, 0.7337], ["Sc", 0.6579, 0.3546, 0.7091], ["N", 0.3575, 0.5851, 0.8579], ["O", 0.9936, 0.8485, 0.6821], ["N", 0.9982, 0.4854, 0.9601], ["O", 0.2629, 0.5267, 0.7936], ["Zr", 0.1858, 0.012, 0.9449], ["Sc", 0.5057, 0.3179, 0.932], ["Zr", 0.6878, 0.6473, 0.9346], ["O", 0.1718, 0.3525, 0.6382], ["O", 0.134, 0.7192, 0.793], ["N", 0.8528, 0.6673, 0.9589], ["O", 0.0976, 0.5295, 0.8456], ["Sc", 0.6661, 0.5415, 0.6591], ["O", 0.8422, 0.1595, 0.9584], ["Sc", 0.4928, 0.8231, 0.9351], ["O", 0.6778, 0.9921, 0.9135], ["Zr", 0.4824, 0.0107, 0.8217], ["O", 0.6479, 0.1725, 0.8055], ["N", 0.1406, 0.663, 0.6851], ["Zr", 0.4969, 0.1673, 0.659], ["Zr", 0.0035, 0.6919, 0.6586], ["O", 0.3497, 0.3469, 0.9065], ["O", 0.8331, 0.1746, 0.6365], ["O", 0.9762, 0.1447, 0.905], ["Sc", 0.6758, 0.2474, 0.7646], ["O", 0.8961, 0.3955, 0.795], ["N", 0.3501, 0.0211, 0.6852], ["Sc", 0.473, 0.0238, 0.7201], ["O", 0.3545, 0.6623, 0.96], ["O", 0.235, 0.2647, 0.8458], ["Sc", 0.5467, 0.7957, 0.8724], ["O", 0.5679, 0.0041, 0.8572], ["Zr", 0.1511, 0.3732, 0.7614], ["Sc", 0.0041, 0.5574, 0.7186], ["O", 0.1495, 0.5442, 0.7443], ["N", 0.5137, 0.2203, 0.7393], ["O", 0.1668, 0.3408, 0.9599], ["N", 0.6637, 0.4977, 0.9035], ["N", 0.2187, 0.0341, 0.904], ["O", 0.9836, 0.3437, 0.6852], ["N", 0.6655, 0.1946, 0.6867], ["Sc", 0.4972, 0.5146, 0.8802], ["O", 0.4635, 0.7232, 0.7451], ["O", 0.6715, 0.3438, 0.635], ["O", 0.9799, 0.2068, 0.7443]]}, "structure_after_r2scan": {"lattice_angstrom": [[9.567, 5.524, 0.0], [-9.567, 5.524, 0.0], [0.0, 0.0, 47.006]], "sites_fractional": [["Ga", 0.9985, 0.5025, 0.5961], ["Ga", 0.1639, 0.8357, 0.5982], ["Ga", 0.998, 0.0017, 0.5977], ["Ga", 0.165, 0.3355, 0.5977], ["Ga", 0.3293, 0.6681, 0.5983], ["Ga", 0.3299, 0.1687, 0.5966], ["Ga", 0.4968, 0.5013, 0.5968], ["Ga", 0.6639, 0.8329, 0.5978], ["Ga", 0.4969, 0.9985, 0.596], ["Ga", 0.6649, 0.3363, 0.5957], ["Ga", 0.8304, 0.6678, 0.5954], ["Ga", 0.8307, 0.1663, 0.5964], ["N", 0.1642, 0.669, 0.5833], ["N", 0.3315, 0.0022, 0.5835], ["N", 0.165, 0.1698, 0.5835], ["N", 0.3303, 0.502, 0.5839], ["N", 0.4962, 0.8322, 0.5835], ["N", 0.4974, 0.3344, 0.5831], ["N", 0.6632, 0.6671, 0.5832], ["N", 0.8314, 0.0006, 0.5835], ["N", 0.6642, 0.1674, 0.5834], ["N", 0.8319, 0.5007, 0.5825], ["N", 0.9976, 0.8358, 0.5834], ["N", 0.9983, 0.3343, 0.5837], ["Ga", 0.1668, 0.6675, 0.542], ["Ga", 0.3328, 0.0001, 0.5419], ["Ga", 0.1663, 0.1672, 0.5419], ["Ga", 0.3328, 0.5005, 0.5422], ["Ga", 0.4994, 0.8326, 0.542], ["Ga", 0.4994, 0.3335, 0.5416], ["Ga", 0.6661, 0.667, 0.5417], ["Ga", 0.8332, 0.9997, 0.542], ["Ga", 0.6664, 0.1667, 0.5416], ["Ga", 0.8335, 0.5002, 0.5413], ["Ga", 0.0002, 0.8341, 0.5419], ["Ga", 0.0002, 0.3335, 0.5419], ["N", 0.0, 0.5, 0.528], ["N", 0.1667, 0.8333, 0.528], ["N", 0.0, 0.0, 0.528], ["N", 0.1667, 0.3333, 0.528], ["N", 0.3333, 0.6667, 0.528], ["N", 0.3333, 0.1667, 0.528], ["N", 0.5, 0.5, 0.528], ["N", 0.6667, 0.8333, 0.528], ["N", 0.5, 0.0, 0.528], ["N", 0.6667, 0.3333, 0.528], ["N", 0.8333, 0.6667, 0.528], ["N", 0.8333, 0.1667, 0.528], ["Ga", 0.0, 0.5, 0.4864], ["Ga", 0.1667, 0.8333, 0.4864], ["Ga", 0.0, 0.0, 0.4864], ["Ga", 0.1667, 0.3333, 0.4864], ["Ga", 0.3333, 0.6667, 0.4864], ["Ga", 0.3333, 0.1667, 0.4864], ["Ga", 0.5, 0.5, 0.4864], ["Ga", 0.6667, 0.8333, 0.4864], ["Ga", 0.5, 0.0, 0.4864], ["Ga", 0.6667, 0.3333, 0.4864], ["Ga", 0.8333, 0.6667, 0.4864], ["Ga", 0.8333, 0.1667, 0.4864], ["N", 0.1667, 0.6667, 0.4728], ["N", 0.3333, 1.0, 0.4728], ["N", 0.1667, 0.1667, 0.4728], ["N", 0.3333, 0.5, 0.4728], ["N", 0.5, 0.8333, 0.4728], ["N", 0.5, 0.3333, 0.4728], ["N", 0.6667, 0.6667, 0.4728], ["N", 0.8333, 1.0, 0.4728], ["N", 0.6667, 0.1667, 0.4728], ["N", 0.8333, 0.5, 0.4728], ["N", 0.0, 0.8333, 0.4728], ["N", 1.0, 0.3333, 0.4728], ["Ga", 0.1667, 0.6667, 0.4311], ["Ga", 0.3333, 1.0, 0.4311], ["Ga", 0.1667, 0.1667, 0.4311], ["Ga", 0.3333, 0.5, 0.4311], ["Ga", 0.5, 0.8333, 0.4311], ["Ga", 0.5, 0.3333, 0.4311], ["Ga", 0.6667, 0.6667, 0.4311], ["Ga", 0.8333, 1.0, 0.4311], ["Ga", 0.6667, 0.1667, 0.4311], ["Ga", 0.8333, 0.5, 0.4311], ["Ga", 0.0, 0.8333, 0.4311], ["Ga", 1.0, 0.3333, 0.4311], ["N", 0.0, 0.5, 0.4175], ["N", 0.1667, 0.8333, 0.4175], ["N", 0.0, 0.0, 0.4175], ["N", 0.1667, 0.3333, 0.4175], ["N", 0.3333, 0.6667, 0.4175], ["N", 0.3333, 0.1667, 0.4175], ["N", 0.5, 0.5, 0.4175], ["N", 0.6667, 0.8333, 0.4175], ["N", 0.5, 0.0, 0.4175], ["N", 0.6667, 0.3333, 0.4175], ["N", 0.8333, 0.6667, 0.4175], ["N", 0.8333, 0.1667, 0.4175], ["Ga", 0.0, 0.5, 0.3759], ["Ga", 0.1667, 0.8333, 0.3759], ["Ga", 0.0, 0.0, 0.3759], ["Ga", 0.1667, 0.3333, 0.3759], ["Ga", 0.3333, 0.6667, 0.3759], ["Ga", 0.3333, 0.1667, 0.3759], ["Ga", 0.5, 0.5, 0.3759], ["Ga", 0.6667, 0.8333, 0.3759], ["Ga", 0.5, 0.0, 0.3759], ["Ga", 0.6667, 0.3333, 0.3759], ["Ga", 0.8333, 0.6667, 0.3759], ["Ga", 0.8333, 0.1667, 0.3759], ["N", 0.1667, 0.6667, 0.3623], ["N", 0.3333, 1.0, 0.3623], ["N", 0.1667, 0.1667, 0.3623], ["N", 0.3333, 0.5, 0.3623], ["N", 0.5, 0.8333, 0.3623], ["N", 0.5, 0.3333, 0.3623], ["N", 0.6667, 0.6667, 0.3623], ["N", 0.8333, 1.0, 0.3623], ["N", 0.6667, 0.1667, 0.3623], ["N", 0.8333, 0.5, 0.3623], ["N", 0.0, 0.8333, 0.3623], ["N", 1.0, 0.3333, 0.3623], ["H", 0.3333, 1.0, 0.3406], ["H", 0.1667, 0.1667, 0.3406], ["H", 0.3333, 0.5, 0.3406], ["H", 0.5, 0.8333, 0.3406], ["H", 0.6667, 0.6667, 0.3406], ["H", 0.6667, 0.1667, 0.3406], ["H", 0.8333, 0.5, 0.3406], ["H", 0.0, 0.8333, 0.3406], ["H", 1.0, 0.3333, 0.3406], ["Ga", 0.9994, 0.4963, 0.0002], ["Ga", 0.1694, 0.8298, 0.0018], ["Ga", 0.0014, 0.9991, 0.0014], ["Ga", 0.1683, 0.3323, 0.0003], ["Ga", 0.3355, 0.6634, 0.0], ["Ga", 0.341, 0.1717, 0.0016], ["Ga", 0.5051, 0.4981, 0.998], ["Ga", 0.6674, 0.8293, 0.9993], ["Ga", 0.5023, 0.9968, 0.9995], ["Ga", 0.6678, 0.333, 0.9989], ["Ga", 0.8364, 0.6651, 0.9981], ["Ga", 0.8355, 0.1652, 0.0001], ["N", 0.1696, 0.6642, 0.0139], ["N", 0.3365, 0.9998, 0.0132], ["N", 0.1696, 0.1661, 0.0137], ["N", 0.3371, 0.4977, 0.0134], ["N", 0.5022, 0.8308, 0.0135], ["N", 0.5048, 0.3349, 0.0142], ["N", 0.6698, 0.6655, 0.013], ["N", 0.8336, 0.9975, 0.0133], ["N", 0.6687, 0.1654, 0.013], ["N", 0.833, 0.498, 0.0136], ["N", 0.0029, 0.8328, 0.0138], ["N", 0.001, 0.33, 0.014], ["Ga", 0.1671, 0.6659, 0.0553], ["Ga", 0.3341, 0.0001, 0.0552], ["Ga", 0.1671, 0.1671, 0.0553], ["Ga", 0.3344, 0.4998, 0.0548], ["Ga", 0.5005, 0.833, 0.055], ["Ga", 0.5014, 0.3346, 0.0553], ["Ga", 0.6671, 0.6662, 0.0545], ["Ga", 0.8327, 0.9995, 0.0551], ["Ga", 0.667, 0.1671, 0.0547], ["Ga", 0.8328, 0.4998, 0.0548], ["Ga", 0.9995, 0.8325, 0.0552], ["Ga", 0.0001, 0.333, 0.0553], ["N", 0.0, 0.5, 0.0689], ["N", 0.1667, 0.8333, 0.0689], ["N", 0.0, 0.0, 0.0689], ["N", 0.1667, 0.3333, 0.0689], ["N", 0.3333, 0.6667, 0.0689], ["N", 0.3333, 0.1667, 0.0689], ["N", 0.5, 0.5, 0.0689], ["N", 0.6667, 0.8333, 0.0689], ["N", 0.5, 0.0, 0.0689], ["N", 0.6667, 0.3333, 0.0689], ["N", 0.8333, 0.6667, 0.0689], ["N", 0.8333, 0.1667, 0.0689], ["Ga", 0.0, 0.5, 0.1105], ["Ga", 0.1667, 0.8333, 0.1105], ["Ga", 0.0, 0.0, 0.1105], ["Ga", 0.1667, 0.3333, 0.1105], ["Ga", 0.3333, 0.6667, 0.1105], ["Ga", 0.3333, 0.1667, 0.1105], ["Ga", 0.5, 0.5, 0.1105], ["Ga", 0.6667, 0.8333, 0.1105], ["Ga", 0.5, 0.0, 0.1105], ["Ga", 0.6667, 0.3333, 0.1105], ["Ga", 0.8333, 0.6667, 0.1105], ["Ga", 0.8333, 0.1667, 0.1105], ["N", 0.1667, 0.6667, 0.1241], ["N", 0.3333, 1.0, 0.1241], ["N", 0.1667, 0.1667, 0.1241], ["N", 0.3333, 0.5, 0.1241], ["N", 0.5, 0.8333, 0.1241], ["N", 0.5, 0.3333, 0.1241], ["N", 0.6667, 0.6667, 0.1241], ["N", 0.8333, 1.0, 0.1241], ["N", 0.6667, 0.1667, 0.1241], ["N", 0.8333, 0.5, 0.1241], ["N", 0.0, 0.8333, 0.1241], ["N", 1.0, 0.3333, 0.1241], ["Ga", 0.1667, 0.6667, 0.1658], ["Ga", 0.3333, 1.0, 0.1658], ["Ga", 0.1667, 0.1667, 0.1658], ["Ga", 0.3333, 0.5, 0.1658], ["Ga", 0.5, 0.8333, 0.1658], ["Ga", 0.5, 0.3333, 0.1658], ["Ga", 0.6667, 0.6667, 0.1658], ["Ga", 0.8333, 1.0, 0.1658], ["Ga", 0.6667, 0.1667, 0.1658], ["Ga", 0.8333, 0.5, 0.1658], ["Ga", 0.0, 0.8333, 0.1658], ["Ga", 1.0, 0.3333, 0.1658], ["N", 0.0, 0.5, 0.1794], ["N", 0.1667, 0.8333, 0.1794], ["N", 0.0, 0.0, 0.1794], ["N", 0.1667, 0.3333, 0.1794], ["N", 0.3333, 0.6667, 0.1794], ["N", 0.3333, 0.1667, 0.1794], ["N", 0.5, 0.5, 0.1794], ["N", 0.6667, 0.8333, 0.1794], ["N", 0.5, 0.0, 0.1794], ["N", 0.6667, 0.3333, 0.1794], ["N", 0.8333, 0.6667, 0.1794], ["N", 0.8333, 0.1667, 0.1794], ["Ga", 0.0, 0.5, 0.221], ["Ga", 0.1667, 0.8333, 0.221], ["Ga", 0.0, 0.0, 0.221], ["Ga", 0.1667, 0.3333, 0.221], ["Ga", 0.3333, 0.6667, 0.221], ["Ga", 0.3333, 0.1667, 0.221], ["Ga", 0.5, 0.5, 0.221], ["Ga", 0.6667, 0.8333, 0.221], ["Ga", 0.5, 0.0, 0.221], ["Ga", 0.6667, 0.3333, 0.221], ["Ga", 0.8333, 0.6667, 0.221], ["Ga", 0.8333, 0.1667, 0.221], ["N", 0.1667, 0.6667, 0.2346], ["N", 0.3333, 1.0, 0.2346], ["N", 0.1667, 0.1667, 0.2346], ["N", 0.3333, 0.5, 0.2346], ["N", 0.5, 0.8333, 0.2346], ["N", 0.5, 0.3333, 0.2346], ["N", 0.6667, 0.6667, 0.2346], ["N", 0.8333, 1.0, 0.2346], ["N", 0.6667, 0.1667, 0.2346], ["N", 0.8333, 0.5, 0.2346], ["N", 0.0, 0.8333, 0.2346], ["N", 1.0, 0.3333, 0.2346], ["H", 0.3333, 1.0, 0.2563], ["H", 0.1667, 0.1667, 0.2563], ["H", 0.3333, 0.5, 0.2563], ["H", 0.5, 0.8333, 0.2563], ["H", 0.6667, 0.6667, 0.2563], ["H", 0.6667, 0.1667, 0.2563], ["H", 0.8333, 0.5, 0.2563], ["H", 0.0, 0.8333, 0.2563], ["H", 1.0, 0.3333, 0.2563], ["N", 0.1581, 0.8395, 0.6382], ["Zr", 0.8155, 0.1653, 0.7162], ["N", 0.3507, 0.8036, 0.8988], ["O", 0.0389, 0.0015, 0.8572], ["O", 0.6581, 0.646, 0.696], ["O", 0.3349, 0.5118, 0.6863], ["N", 0.5058, 0.6592, 0.9112], ["O", 0.9894, 0.4995, 0.6364], ["O", 0.28, 0.8516, 0.7473], ["O", 0.1677, 0.8296, 0.9609], ["O", 0.9513, 0.6831, 0.74], ["O", 0.0983, 0.989, 0.7433], ["O", 0.0395, 0.2412, 0.8071], ["Sc", 0.3765, 0.0007, 0.8854], ["Zr", 0.1041, 0.8413, 0.7686], ["Zr", 0.8381, 0.8522, 0.8659], ["O", 0.7713, 0.9861, 0.8567], ["Zr", 0.8262, 0.1687, 0.8161], ["Sc", 0.842, 0.9875, 0.9384], ["O", 0.166, 0.1811, 0.6818], ["O", 0.0033, 0.6034, 0.8981], ["Zr", 0.3428, 0.4915, 0.9378], ["O", 0.846, 0.5448, 0.8447], ["O", 0.4966, 0.9989, 0.6364], ["Sc", 0.9986, 0.1644, 0.661], ["Sc", 0.8095, 0.4575, 0.8827], ["Sc", 0.3011, 0.151, 0.7524], ["O", 0.3448, 0.1768, 0.9617], ["O", 0.8207, 0.6458, 0.6345], ["N", 0.5117, 0.4907, 0.9575], ["O", 0.8255, 0.0399, 0.6864], ["Sc", 0.9616, 0.5193, 0.8181], ["Sc", 0.6256, 0.8829, 0.7657], ["Zr", 0.4917, 0.678, 0.7034], ["O", 0.4422, 0.835, 0.7937], ["Sc", 0.3141, 0.8252, 0.6626], ["O", 0.2549, 0.2928, 0.7629], ["N", 0.646, 0.0508, 0.7432], ["Zr", 0.8513, 0.7664, 0.717], ["O", 0.4917, 0.4885, 0.636], ["Sc", 0.6561, 0.1578, 0.9391], ["O", 0.4942, 0.8491, 0.6885], ["Sc", 0.8242, 0.3335, 0.6582], ["O", 0.5128, 0.985, 0.9606], ["Sc", 0.1704, 0.1725, 0.8866], ["O", 0.6427, 0.7029, 0.8574], ["O", 0.3072, 0.0233, 0.8448], ["Zr", 0.814, 0.1442, 0.8858], ["Sc", 0.1733, 0.0685, 0.825], ["O", 0.8198, 0.2611, 0.8527], ["Zr", 0.2833, 0.6883, 0.7689], ["O", 0.78, 0.9942, 0.7937], ["Sc", 0.157, 0.0062, 0.6644], ["Zr", 0.1981, 0.6125, 0.8842], ["O", 0.0173, 0.9183, 0.7973], ["Sc", 0.9377, 0.0029, 0.7678], ["O", 0.507, 0.3425, 0.6813], ["O", 0.0091, 0.0098, 0.961], ["O", 0.6779, 0.8306, 0.9591], ["O", 0.3048, 0.6656, 0.6373], ["Sc", 0.1626, 0.5087, 0.6627], ["O", 0.6601, 0.8421, 0.6361], ["O", 0.3296, 0.175, 0.6369], ["O", 0.8276, 0.3019, 0.9108], ["Zr", 0.0072, 0.6521, 0.9407], ["Sc", 0.6609, 0.9824, 0.6589], ["O", 0.8271, 0.8432, 0.9076], ["Sc", 0.33, 0.3441, 0.6628], ["O", 0.0155, 0.027, 0.6364], ["O", 0.8192, 0.5045, 0.6858], ["O", 0.6405, 0.3046, 0.9601], ["O", 0.1675, 0.4659, 0.9113], ["O", 0.29, 0.0381, 0.7888], ["Sc", 0.004, 0.341, 0.9385], ["N", 0.7802, 0.8543, 0.7441], ["O", 0.526, 0.1627, 0.9085], ["Zr", 0.2241, 0.4364, 0.8335], ["O", 0.8101, 0.3486, 0.7338], ["Sc", 0.6448, 0.3388, 0.7104], ["N", 0.3547, 0.5906, 0.8592], ["O", 0.985, 0.8359, 0.6839], ["N", 0.0006, 0.495, 0.9607], ["O", 0.2547, 0.5172, 0.794], ["Zr", 0.1828, 0.0103, 0.9457], ["Sc", 0.5014, 0.3148, 0.9306], ["Zr", 0.6834, 0.646, 0.9336], ["O", 0.1627, 0.3428, 0.6381], ["O", 0.1161, 0.6889, 0.7931], ["N", 0.8526, 0.6732, 0.9581], ["O", 0.0848, 0.495, 0.8462], ["Sc", 0.6563, 0.522, 0.6585], ["O", 0.8395, 0.1591, 0.9597], ["Sc", 0.486, 0.8203, 0.935], ["O", 0.6747, 0.998, 0.913], ["Zr", 0.4315, 0.9883, 0.8164], ["O", 0.6189, 0.1374, 0.805], ["N", 0.1338, 0.6535, 0.6853], ["Zr", 0.4863, 0.1571, 0.6596], ["Zr", 0.9954, 0.6824, 0.6591], ["O", 0.3513, 0.3515, 0.9063], ["O", 0.8267, 0.1701, 0.6365], ["O", 0.9829, 0.1564, 0.9053], ["Sc", 0.6695, 0.2246, 0.7655], ["O", 0.8729, 0.3437, 0.7925], ["N", 0.34, 0.009, 0.6849], ["Sc", 0.4577, 0.0054, 0.7202], ["O", 0.3549, 0.6607, 0.9608], ["O", 0.2457, 0.2693, 0.8467], ["Sc", 0.5183, 0.7943, 0.8707], ["O", 0.4993, 0.9557, 0.8529], ["Zr", 0.1121, 0.3449, 0.7679], ["Sc", 0.9937, 0.5336, 0.7179], ["O", 0.1286, 0.5147, 0.7452], ["N", 0.5042, 0.2043, 0.7408], ["O", 0.1671, 0.3426, 0.9609], ["N", 0.6595, 0.4966, 0.903], ["N", 0.2173, 0.0352, 0.9053], ["O", 0.9748, 0.3395, 0.6861], ["N", 0.6562, 0.1826, 0.6865], ["Sc", 0.5018, 0.5242, 0.8799], ["O", 0.4513, 0.7055, 0.7436], ["O", 0.6641, 0.3397, 0.6356], ["O", 0.9613, 0.1822, 0.7461]]}, "definitions": "The barrier for holes is the channel's valence edge less the insulator's, and that for electrons is the insulator's conduction edge less the channel's. By our own rule, the glass's valence edge passes over one filled level for every 20 anions, which in oxides usually puts it 0.2 to 0.7 eV under the highest, and with nitrogen can put it further. Its conduction edge passes over up to as many empty levels that are spread over fewer than ten atoms.", "run_times": ["r²SCAN and HSE06 on the channel's crystal (4 atoms): 11 s on 16 vCPUs (Intel Xeon).", "melt, quench and vibrations of the glass with PET-MAD, 6 runs (107 atoms): 2,643 to 2,856 s each on 4 vCPUs (AMD EPYC).", "r²SCAN relaxation of the glass in the DFT code, 6 runs (107 atoms): 158 to 293 s each on 16 vCPUs (Intel Xeon).", "levels of the glass in the DFT code, once with HSE06 and twice with dielectric-dependent PBE0, 6 runs (107 atoms): 425 to 522 s each on 16 vCPUs (Intel Xeon).", "melt and quench of the insulator on the channel with PET-MAD, 10 runs (291 atoms): 739 to 2,515 s each on 16 vCPUs (AMD EPYC, Intel Xeon).", "r²SCAN relaxation of the stack in the DFT code, 10 runs (381 atoms): 373 to 883 s each on 16 vCPUs (Intel Xeon)."]}